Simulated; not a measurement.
{"material": "Ti₂AlC on Si(001)", "family": "metallic compounds on silicon and germanium", "design": {"semiconductor": "Si", "face": "(001)", "contact": "Ti2AlC"}, "name": "Ti₂AlC on Si(001)", "semiconductor": "Si", "semiconductor_face": "(001)", "contact": "Ti2AlC", "contact_structure": "MAX phase", "contact_space_group": "P6_3/mmc", "spin": "none, so any magnetic order is left out", "terminating_element": null, "segregated_element": null, "method": "Periodic cells of alternating semiconductor and contact, each with two interfaces and its own orientation of the contact, which takes the strain. The learned potential PET-MAD chose each cell's endings and arrangement. Our DFT code then relaxed all but the semiconductor's middle in r²SCAN (PAW, 480 eV). A barrier joins r²SCAN's Fermi level to the bulk's HSE06 band edges through the electrostatic potential in that middle, with spin–orbit coupling in the valence edge. It and the interface energy are means of the cell's two interfaces. The interface energy is against the bulk semiconductor and the strained contact, whose strain energy is the learned potential's, at the chemical potentials given, and against the pure element for any added atoms. A relaxation has settled once its forces are under 0.12 eV/Å and the next step promises under 0.03 eV, or once they are under 0.35 eV/Å and two steps have gained under 0.03 eV.", "check_against_measurements": {"summary": "This method failed its comparison with measurements on such contacts. Against published barriers of 12 compound contacts on Si and Ge, half of them sputtered nitrides and most with one reading, it was 0.30 eV off (root mean square). The difference between two contacts was 0.36 eV off, which is worse than the 0.26 eV of predicting none, and had the right sign in only 7 of 18 pairs that differ by 0.2 eV or more. Three of the nitrides, including the worst miss, had an amorphous layer at the interface, which the calculation lacks, but it fails without them too. SiGe and interface energies are unchecked. So these values are this method's, and aren't known to be a real contact's.", "properties": {}}, "notes": ["with one cell, the barrier is that of the arrangement found, and another search could give a different one", "every interface is clean and at 0 K; the search lets the outer 3 to 4 Å of each crystal mix, which for a reactive metal can take up most or all of the contact, as that may be only 11 Å thick", "the search is short and can miss the lowest arrangement, and the barriers have no image lowering or band bending", "the k-mesh is shifted to leave out the zone's centre, so states at a band's very edge aren't sampled; a negative barrier means that the Fermi level lies in the band, and its size is rough", "VASP supplied the band edges' small steps from the k-mesh to the true extrema, and the spin–orbit shift"], "electron_barrier_eV": 0.29, "hole_barrier_eV": 0.83, "hse06_band_gap_eV": 1.12, "interface_energy_J_per_m2": 0.14, "values_are": "means over the cells", "cells_without_a_result": 0, "barrier_standard_error_eV": 0.14, "barrier_standard_error_is": "from the 0.14 eV by which such a contact's cells usually scatter", "chemical_potentials_against_the_elements_eV": {"Si": 0.0, "Ti": -0.55, "Al": -1.1, "C": -1.1}, "cells": [{"contact_face": "(0001)", "contact_strains_percent": [2.8, -1.1], "area_angstrom2": 74.0, "formula": "C36Al27Si77Ti74", "electron_barrier_eV": 0.29, "hole_barrier_eV": 0.83, "interface_energy_J_per_m2": 0.14, "rough_electron_barriers_at_the_semiconductors_upper_and_lower_faces_from_the_field_in_its_middle_eV": [0.43, 0.15], "depth_of_the_deepest_atom_whose_bonding_differs_from_the_bulks_angstrom": 5.4, "k_mesh": [6, 2, 1], "largest_force_eV_per_angstrom": 0.071, "relaxation_settled": true, "thickest_mixed_layer_angstrom": 0.8, "contact_atoms": 137, "contact_atoms_over_3.6_angstrom_from_the_semiconductors": 106, "structure_from_the_learned_potential": {"lattice_angstrom": [[3.846, 3.846, 0.0], [-11.539, 7.693, 0.0], [-2.73, -0.991, 45.995]], "species": ["Ti", "Ti", "Ti", "Ti", "Ti", "Ti", "Ti", "Ti", "Ti", "C", "C", "C", "C", "C", "C", "C", "C", "C", "Ti", "Ti", "Ti", "Ti", "Ti", "Ti", "Ti", "Ti", "Ti", "Si", "Si", "Si", "Si", "Si", "Ti", "Si", "Si", "Si", "Si", "Si", "Si", "Si", "Si", "Si", "Si", "Si", "Si", "Si", "Si", "Si", "Si", "Si", "Si", "Si", "Si", "Si", "Si", "Si", "Si", "Si", "Si", "Si", "Si", "Si", "Si", "Si", "Si", "Si", "Si", "Si", "Si", "Si", "Si", "Si", "Si", "Si", "Si", "Si", "Si", "Si", "Si", "Si", "Si", "Si", "Si", "Si", "Si", "Si", "Si", "Si", "Si", "Si", "Si", "Si", "Si", "Si", "Si", "Si", "Si", "Si", "Ti", "Si", "Si", "Si", "Si", "Si", "Si", "Si", "Ti", "Ti", "Ti", "Ti", "Ti", "Ti", "Ti", "Ti", "Ti", "C", "C", "C", "C", "C", "C", "C", "C", "C", "Ti", "Ti", "Ti", "Ti", "Ti", "Ti", "Ti", "Ti", "Ti", "Al", "Al", "Al", "Al", "Al", "Al", "Al", "Al", "Al", "Ti", "Ti", "Ti", "Ti", "Ti", "Ti", "Ti", "Ti", "Ti", "C", "C", "C", "C", "C", "C", "C", "C", "C", "Ti", "Ti", "Ti", "Ti", "Ti", "Ti", "Ti", "Ti", "Ti", "Al", "Al", "Al", "Al", "Al", "Al", "Al", "Al", "Al", "Ti", "Ti", "Ti", "Ti", "Ti", "Ti", "Ti", "Ti", "Ti", "C", "C", "C", "C", "C", "C", "C", "C", "C", "Ti", "Ti", "Ti", "Ti", "Ti", "Ti", "Ti", "Ti", "Ti", "Al", "Al", "Al", "Al", "Al", "Al", "Al", "Al", "Al"], "cartesian_positions_angstrom": [[-8.794, 6.289, -14.4], [-5.778, 7.124, -14.383], [-1.525, 2.856, -14.367], [-7.94, 9.286, -14.367], [-0.661, 5.866, -14.354], [1.495, 3.7, -14.348], [0.623, 0.71, -14.35], [-2.784, 7.957, -14.345], [-3.662, 4.994, -14.334], [-7.08, 5.837, -13.308], [0.208, 2.402, -13.272], [-6.195, 8.865, -13.261], [1.069, 5.436, -13.231], [-9.224, 7.998, -13.219], [-1.951, 4.575, -13.207], [-4.076, 6.7, -13.202], [3.193, 3.284, -13.183], [-4.934, 3.726, -13.155], [-7.487, 7.578, -12.205], [-0.206, 4.121, -12.181], [-4.502, 8.436, -12.113], [-1.067, 1.17, -12.051], [-6.65, 10.54, -12.053], [-3.234, 3.292, -12.044], [-5.414, 5.47, -12.03], [-2.342, 6.246, -12.021], [1.911, 1.996, -11.958], [-7.663, 9.023, -10.153], [-0.062, 2.667, -10.123], [-7.536, 6.187, -10.118], [-3.783, 5.318, -10.091], [-0.169, 5.477, -10.062], [0.004, 0.055, -9.321], [-5.678, 9.624, -8.975], [-2.0, 1.958, -8.93], [1.92, 1.964, -8.938], [-5.689, 5.742, -8.8], [-1.996, 5.765, -8.7], [-5.706, 7.732, -7.525], [-9.619, 7.702, -7.519], [1.946, 3.873, -7.493], [-1.955, 3.8, -7.445], [-5.806, 3.86, -7.415], [3.86, 3.848, -6.118], [-3.863, 7.705, -6.084], [-7.66, 7.7, -6.172], [-0.001, 3.841, -6.135], [-3.865, 3.835, -6.093], [0.0, 1.923, -4.76], [-7.693, 5.77, -4.76], [-7.693, 9.616, -4.76], [0.0, 5.77, -4.76], [-3.846, 5.77, -4.76], [-5.77, 9.616, -3.4], [-1.923, 5.77, -3.4], [-5.77, 5.77, -3.4], [1.923, 1.923, -3.4], [-1.923, 1.923, -3.4], [-9.616, 7.693, -2.04], [-1.923, 7.693, -2.04], [-5.77, 7.693, -2.04], [1.923, 3.846, -2.04], [-1.923, 3.846, -2.04], [-3.846, 7.693, -0.68], [0.0, 3.846, -0.68], [-3.846, 3.846, -0.68], [-7.693, 7.693, -0.68], [3.846, 3.846, -0.68], [-7.693, 5.77, 0.68], [0.0, 5.77, 0.68], [-3.846, 5.77, 0.68], [-7.693, 9.616, 0.68], [0.0, 1.923, 0.68], [-1.923, 5.77, 2.04], [1.923, 1.923, 2.04], [-1.923, 1.923, 2.04], [-5.77, 5.77, 2.04], [-5.77, 9.616, 2.04], [-1.923, 7.693, 3.4], [1.923, 3.846, 3.4], [-1.923, 3.846, 3.4], [-5.77, 7.693, 3.4], [-9.616, 7.693, 3.4], [0.0, 3.846, 4.76], [-7.693, 7.693, 4.76], [3.846, 3.846, 4.76], [-3.846, 3.846, 4.76], [-3.846, 7.693, 4.76], [0.021, 5.768, 6.192], [-7.668, 9.631, 6.141], [0.088, 1.888, 6.088], [-3.929, 5.775, 6.094], [-7.722, 5.781, 6.085], [-5.855, 5.8, 7.452], [-5.732, 9.601, 7.546], [-1.695, 1.68, 7.536], [-9.586, 9.567, 7.563], [-2.265, 5.768, 7.727], [-0.001, 5.788, 8.765], [-2.176, 7.828, 8.953], [-5.563, 7.586, 8.96], [-9.474, 7.662, 8.98], [1.632, 3.703, 9.021], [-1.376, 3.38, 9.152], [-7.446, 9.058, 9.215], [-3.602, 4.484, 9.21], [-9.33, 9.587, 11.096], [-0.869, 1.078, 11.104], [-2.092, 6.094, 11.123], [-7.233, 7.457, 11.138], [-4.199, 8.271, 11.133], [-5.083, 5.291, 11.179], [0.057, 4.032, 11.165], [-6.385, 10.413, 11.212], [-2.925, 3.161, 11.277], [-8.089, 10.868, 12.273], [0.477, 2.299, 12.273], [-3.791, 6.579, 12.277], [-6.8, 5.723, 12.29], [-5.934, 8.703, 12.314], [-8.932, 7.875, 12.328], [-4.673, 3.581, 12.342], [1.349, 5.291, 12.36], [-1.655, 4.453, 12.369], [-10.654, 8.296, 13.426], [-8.505, 6.145, 13.442], [-5.514, 7.0, 13.442], [1.763, 3.57, 13.443], [-2.532, 7.855, 13.45], [-7.659, 9.142, 13.453], [-3.387, 4.882, 13.48], [-0.382, 5.723, 13.48], [-1.212, 2.725, 13.48], [-2.95, 3.155, 15.736], [0.048, 3.994, 15.731], [-5.107, 5.291, 15.724], [-2.114, 6.15, 15.729], [-7.232, 7.422, 15.714], [-4.246, 8.277, 15.717], [-9.374, 9.556, 15.716], [-6.38, 10.422, 15.715], [-0.813, 1.001, 15.722], [-0.392, 5.715, 17.991], [-1.245, 2.722, 17.991], [-2.531, 7.854, 17.992], [-3.386, 4.862, 17.991], [-8.513, 6.143, 17.988], [-5.522, 6.998, 17.99], [-10.649, 8.279, 17.992], [-7.658, 9.135, 17.988], [1.746, 3.577, 17.993], [-4.664, 3.582, 19.132], [-1.672, 4.436, 19.131], [-6.801, 5.72, 19.131], [-3.809, 6.574, 19.132], [-8.936, 7.856, 19.13], [-5.946, 8.711, 19.129], [0.466, 2.299, 19.133], [-8.081, 10.846, 19.132], [1.321, 5.291, 19.132], [-2.951, 3.157, 20.272], [0.041, 4.012, 20.273], [-5.089, 5.294, 20.273], [-2.097, 6.149, 20.273], [-7.225, 7.431, 20.271], [-4.234, 8.286, 20.272], [-9.36, 9.567, 20.273], [-6.369, 10.422, 20.272], [-0.814, 1.02, 20.274], [-0.38, 5.733, 22.544], [-1.235, 2.741, 22.544], [-2.517, 7.869, 22.544], [-3.372, 4.877, 22.544], [-8.5, 6.16, 22.543], [-5.509, 7.014, 22.544], [-10.637, 8.295, 22.543], [-7.644, 9.15, 22.543], [1.757, 3.595, 22.544], [-2.951, 3.16, 24.813], [0.04, 4.016, 24.812], [-5.087, 5.296, 24.812], [-2.096, 6.151, 24.813], [-7.225, 7.433, 24.813], [-4.233, 8.288, 24.812], [-9.362, 9.57, 24.811], [-6.37, 10.424, 24.812], [-0.815, 1.023, 24.811], [-4.662, 3.583, 25.953], [-1.671, 4.439, 25.953], [-6.8, 5.719, 25.951], [-3.807, 6.575, 25.951], [-8.937, 7.856, 25.951], [-5.945, 8.711, 25.953], [0.465, 2.302, 25.948], [-8.083, 10.848, 25.95], [1.319, 5.294, 25.952], [-0.393, 5.719, 27.098], [-1.248, 2.726, 27.093], [-2.529, 7.854, 27.094], [-3.384, 4.864, 27.096], [-8.512, 6.144, 27.094], [-5.52, 6.998, 27.093], [-10.652, 8.283, 27.09], [-7.658, 9.137, 27.095], [1.743, 3.581, 27.091], [-2.961, 3.155, 29.366], [0.025, 3.995, 29.365], [-5.103, 5.274, 29.373], [-2.119, 6.146, 29.373], [-7.23, 7.41, 29.359], [-4.24, 8.26, 29.367], [-9.391, 9.561, 29.356], [-6.385, 10.427, 29.352], [-0.83, 1.008, 29.365]]}, "structure_relaxed_in_r2scan": {"lattice_angstrom": [[3.846, 3.846, 0.0], [-11.539, 7.693, 0.0], [-2.718, -0.983, 45.991]], "species": ["Ti", "Ti", "Ti", "Ti", "Ti", "Ti", "Ti", "Ti", "Ti", "C", "C", "C", "C", "C", "C", "C", "C", "C", "Ti", "Ti", "Ti", "Ti", "Ti", "Ti", "Ti", "Ti", "Ti", "Si", "Si", "Si", "Si", "Si", "Ti", "Si", "Si", "Si", "Si", "Si", "Si", "Si", "Si", "Si", "Si", "Si", "Si", "Si", "Si", "Si", "Si", "Si", "Si", "Si", "Si", "Si", "Si", "Si", "Si", "Si", "Si", "Si", "Si", "Si", "Si", "Si", "Si", "Si", "Si", "Si", "Si", "Si", "Si", "Si", "Si", "Si", "Si", "Si", "Si", "Si", "Si", "Si", "Si", "Si", "Si", "Si", "Si", "Si", "Si", "Si", "Si", "Si", "Si", "Si", "Si", "Si", "Si", "Si", "Si", "Si", "Ti", "Si", "Si", "Si", "Si", "Si", "Si", "Si", "Ti", "Ti", "Ti", "Ti", "Ti", "Ti", "Ti", "Ti", "Ti", "C", "C", "C", "C", "C", "C", "C", "C", "C", "Ti", "Ti", "Ti", "Ti", "Ti", "Ti", "Ti", "Ti", "Ti", "Al", "Al", "Al", "Al", "Al", "Al", "Al", "Al", "Al", "Ti", "Ti", "Ti", "Ti", "Ti", "Ti", "Ti", "Ti", "Ti", "C", "C", "C", "C", "C", "C", "C", "C", "C", "Ti", "Ti", "Ti", "Ti", "Ti", "Ti", "Ti", "Ti", "Ti", "Al", "Al", "Al", "Al", "Al", "Al", "Al", "Al", "Al", "Ti", "Ti", "Ti", "Ti", "Ti", "Ti", "Ti", "Ti", "Ti", "C", "C", "C", "C", "C", "C", "C", "C", "C", "Ti", "Ti", "Ti", "Ti", "Ti", "Ti", "Ti", "Ti", "Ti", "Al", "Al", "Al", "Al", "Al", "Al", "Al", "Al", "Al"], "cartesian_positions_angstrom": [[-8.802, 6.288, -14.389], [-5.777, 7.121, -14.386], [-1.532, 2.857, -14.361], [-7.942, 9.296, -14.37], [-0.667, 5.876, -14.35], [1.494, 3.697, -14.34], [0.623, 0.713, -14.34], [-2.791, 7.958, -14.346], [-3.665, 4.99, -14.333], [-7.089, 5.833, -13.302], [0.202, 2.401, -13.259], [-6.205, 8.861, -13.262], [1.061, 5.427, -13.219], [-9.216, 8.004, -13.204], [-1.951, 4.576, -13.201], [-4.086, 6.698, -13.205], [3.193, 3.283, -13.171], [-4.934, 3.729, -13.149], [-7.488, 7.576, -12.199], [-0.229, 4.126, -12.167], [-4.515, 8.422, -12.102], [-1.073, 1.163, -12.039], [-6.636, 10.539, -12.04], [-3.226, 3.282, -12.04], [-5.422, 5.468, -12.046], [-2.357, 6.259, -12.038], [1.904, 1.996, -11.959], [-7.664, 9.028, -10.167], [-0.056, 2.684, -10.142], [-7.519, 6.162, -10.122], [-3.789, 5.29, -10.094], [-0.165, 5.512, -10.053], [0.018, 0.069, -9.322], [-5.674, 9.605, -8.969], [-1.991, 1.965, -8.916], [1.925, 1.97, -8.945], [-5.676, 5.734, -8.801], [-2.009, 5.774, -8.705], [-5.702, 7.716, -7.52], [-9.595, 7.695, -7.511], [1.929, 3.883, -7.48], [-1.956, 3.813, -7.44], [-5.812, 3.866, -7.41], [3.865, 3.85, -6.131], [-3.865, 7.705, -6.076], [-7.651, 7.694, -6.162], [-0.008, 3.84, -6.127], [-3.87, 3.836, -6.091], [0.0, 1.923, -4.76], [-7.693, 5.77, -4.76], [-7.693, 9.616, -4.76], [0.0, 5.77, -4.76], [-3.846, 5.77, -4.76], [-5.77, 9.616, -3.4], [-1.923, 5.77, -3.4], [-5.77, 5.77, -3.4], [1.923, 1.923, -3.4], [-1.923, 1.923, -3.4], [-9.616, 7.693, -2.04], [-1.923, 7.693, -2.04], [-5.77, 7.693, -2.04], [1.923, 3.846, -2.04], [-1.923, 3.846, -2.04], [-3.846, 7.693, -0.68], [0.0, 3.846, -0.68], [-3.846, 3.846, -0.68], [-7.693, 7.693, -0.68], [3.846, 3.846, -0.68], [-7.693, 5.77, 0.68], [0.0, 5.77, 0.68], [-3.846, 5.77, 0.68], [-7.693, 9.616, 0.68], [0.0, 1.923, 0.68], [-1.923, 5.77, 2.04], [1.923, 1.923, 2.04], [-1.923, 1.923, 2.04], [-5.77, 5.77, 2.04], [-5.77, 9.616, 2.04], [-1.923, 7.693, 3.4], [1.923, 3.846, 3.4], [-1.923, 3.846, 3.4], [-5.77, 7.693, 3.4], [-9.616, 7.693, 3.4], [0.0, 3.846, 4.76], [-7.693, 7.693, 4.76], [3.846, 3.846, 4.76], [-3.846, 3.846, 4.76], [-3.846, 7.693, 4.76], [0.066, 5.779, 6.184], [-7.663, 9.639, 6.137], [0.12, 1.886, 6.089], [-3.92, 5.774, 6.1], [-7.708, 5.776, 6.084], [-5.848, 5.806, 7.458], [-5.728, 9.609, 7.512], [-1.639, 1.702, 7.553], [-9.558, 9.569, 7.604], [-2.253, 5.71, 7.736], [0.005, 5.787, 8.725], [-2.181, 7.822, 8.946], [-5.569, 7.585, 8.981], [-9.423, 7.623, 8.995], [1.674, 3.73, 9.043], [-1.395, 3.387, 9.166], [-7.418, 9.084, 9.227], [-3.64, 4.47, 9.197], [-9.344, 9.574, 11.099], [-0.874, 1.069, 11.107], [-2.107, 6.075, 11.141], [-7.243, 7.454, 11.138], [-4.21, 8.257, 11.133], [-5.103, 5.269, 11.17], [0.046, 4.035, 11.161], [-6.397, 10.418, 11.217], [-2.948, 3.143, 11.273], [-8.101, 10.862, 12.276], [0.471, 2.298, 12.258], [-3.808, 6.566, 12.264], [-6.815, 5.716, 12.266], [-5.946, 8.702, 12.308], [-8.941, 7.876, 12.316], [-4.689, 3.572, 12.336], [1.332, 5.282, 12.361], [-1.673, 4.441, 12.368], [-10.659, 8.296, 13.417], [-8.507, 6.135, 13.43], [-5.529, 6.993, 13.428], [1.749, 3.562, 13.437], [-2.547, 7.85, 13.436], [-7.669, 9.134, 13.446], [-3.401, 4.873, 13.473], [-0.399, 5.714, 13.479], [-1.212, 2.719, 13.47], [-2.97, 3.138, 15.729], [0.03, 3.984, 15.728], [-5.132, 5.27, 15.714], [-2.138, 6.136, 15.723], [-7.247, 7.406, 15.706], [-4.273, 8.254, 15.708], [-9.398, 9.533, 15.712], [-6.402, 10.403, 15.708], [-0.838, 0.98, 15.716], [-0.392, 5.719, 17.987], [-1.245, 2.727, 17.989], [-2.53, 7.855, 17.988], [-3.384, 4.864, 17.988], [-8.513, 6.147, 17.983], [-5.521, 7.001, 17.985], [-10.65, 8.283, 17.988], [-7.657, 9.138, 17.983], [1.746, 3.581, 17.989], [-4.666, 3.582, 19.129], [-1.674, 4.437, 19.129], [-6.803, 5.72, 19.127], [-3.812, 6.574, 19.129], [-8.938, 7.856, 19.125], [-5.947, 8.712, 19.125], [0.464, 2.3, 19.131], [-8.084, 10.847, 19.129], [1.318, 5.292, 19.13], [-2.956, 3.156, 20.271], [0.036, 4.011, 20.271], [-5.092, 5.293, 20.27], [-2.101, 6.147, 20.271], [-7.229, 7.43, 20.267], [-4.238, 8.286, 20.268], [-9.364, 9.565, 20.27], [-6.373, 10.421, 20.269], [-0.818, 1.018, 20.271], [-0.365, 5.744, 22.542], [-1.221, 2.752, 22.541], [-2.502, 7.88, 22.541], [-3.358, 4.888, 22.542], [-8.486, 6.171, 22.54], [-5.494, 7.025, 22.54], [-10.622, 8.307, 22.541], [-7.631, 9.162, 22.54], [1.771, 3.605, 22.541], [-2.954, 3.157, 24.812], [0.037, 4.013, 24.811], [-5.09, 5.293, 24.811], [-2.098, 6.147, 24.812], [-7.227, 7.43, 24.811], [-4.236, 8.285, 24.811], [-9.365, 9.567, 24.809], [-6.373, 10.421, 24.81], [-0.818, 1.02, 24.81], [-4.662, 3.583, 25.954], [-1.671, 4.439, 25.955], [-6.8, 5.719, 25.952], [-3.808, 6.574, 25.952], [-8.937, 7.856, 25.952], [-5.946, 8.711, 25.953], [0.464, 2.302, 25.95], [-8.083, 10.848, 25.95], [1.319, 5.294, 25.954], [-0.389, 5.721, 27.099], [-1.244, 2.729, 27.094], [-2.526, 7.856, 27.093], [-3.381, 4.865, 27.096], [-8.511, 6.146, 27.094], [-5.517, 7.0, 27.092], [-10.649, 8.285, 27.091], [-7.656, 9.139, 27.093], [1.747, 3.583, 27.091], [-2.974, 3.148, 29.369], [0.014, 3.982, 29.366], [-5.115, 5.257, 29.37], [-2.132, 6.128, 29.369], [-7.239, 7.405, 29.356], [-4.256, 8.243, 29.364], [-9.402, 9.547, 29.354], [-6.398, 10.423, 29.352], [-0.843, 0.992, 29.365]]}}], "notes_on_the_results": {"notes": ["the chemical potentials given are in the middle of the range that the two crystals allow; the search could add or remove atoms at those, as if from a reservoir, and the interface energy includes what that gained; had the two crystals been their only source, with pure elements left over, the same cells would give about 1.4 J/m², or less if those elements reacted in turn"]}, "run_times": ["structure search with the learned potential PET-MAD, 3 runs (107 to 255 atoms): 593 to 1,337 s each on 16 vCPUs (AMD EPYC).", "r²SCAN relaxation in our DFT code (214 atoms): 289 s on 16 vCPUs (AMD EPYC).", "r²SCAN single point in our DFT code (214 atoms): 4,094 s on 16 vCPUs (Intel Xeon)."]}